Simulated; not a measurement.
{"formula": "TeO2", "space_group": "Fdd2", "property": "point defect", "of": {"defect": "O vacancy"}, "method": {"name": "DD-RSH-CAM supercell at one k-point, with the atoms held where r²SCAN left them after a search in PBEsol, and corrected for its size", "program": "VASP 6.6.1, with our DFT code for the band gap and the permittivities, and pydefect 0.10.1 for the correction", "known_error": "Seven anion vacancies' levels were 0.2 eV from measured ones on average."}, "notes": ["Charges from +2 to −4 were calculated, in a supercell of 54 atoms whose images lie 10.0 Å apart. There, at one mean-value k-point, away from Γ, VASP relaxed 21 defect structures with PBEsol, and then, with r²SCAN, the best at each charge that the defect held. A relaxation stops, often at its first step in the second functional, once it is predicted to gain under 4 meV more in the first or 8 meV in the second, and that gain is counted. One that runs out of steps may have up to 50 meV left. The size correction (after Kumagai and Oba) uses a static permittivity of 5 to 28 by axis.", "VASP then ran DD-RSH-CAM on seven of the defect's structures and on the perfect cell, with the atoms held. Those are the states that were stable in r²SCAN or might become so, and the hybrid hasn't tested any other charge. The valence-band top is the perfect cell's highest level, moved by r²SCAN's step from its k-point to the true top, and the gap of 5.5 eV is DD-RSH-CAM's by our DFT code. These values leave out spin–orbit coupling, which narrows the ground state's gap by 0.04 eV. DD-RSH-CAM's share of exact exchange falls from 100% at short range to 23% at long range, which is the inverse of the crystal's electronic permittivity, and is half way between at 0.4 Å.", "Only the nearest neighbours are listed, so longer bonds may be left out.", "The remaining notes are on the crystal's structure and ground state.", "The gap in r²SCAN is typically 20 to 30% too narrow, by our tests."], "caution": "Some of these results are doubtful; see the notes after them.", "values": {"host_band_gap_eV": 5.49, "stable_charges": [2, 1, 0], "further_charges_may_be_stable": true, "transition_levels": [{"charges": "+2/+1", "above_valence_band_eV": 2.42, "below_conduction_band_eV": 3.07}, {"charges": "+1/0", "above_valence_band_eV": 2.58, "below_conduction_band_eV": 2.91}]}, "structure": {"cell": {"a": 8.207, "b": 10.389, "c": 4.496}, "sites": [["Te", "8a", 0, 0, 0], ["O", "16b", 0.1015, 0.1879, 0.9641]], "relaxed_in": "r²SCAN", "starting_structure": "a calculated one from the Alexandria database"}, "ground_state": {"method": "r²SCAN", "program": "our DFT code", "energy_above_hull_meV_per_atom": 15, "magnetic_order": "none"}, "notes_on_the_results": {"notes": ["The study in r²SCAN has these doubts. A charge more negative than −2 would be unusual for this defect, and isn't counted. Whether a charge more negative than 0 is stable isn't known, since that turns on an energy that this method can't give. The hybrid ran only on its structures, so a level beside a charge of −4 isn't settled here either.", "As the Fermi level rises through the gap, the defect's charge seems to go from +2 to +1, then 0, then −4. (+2/+1) lies 2.42 eV above the valence-band top and 3.07 eV below the conduction-band bottom. (+1/0) lies 2.58 eV above the valence-band top and 2.91 eV below the conduction-band bottom. (0/−4) isn't settled, and came out 3.60 eV above the valence-band top and 1.89 eV below the conduction-band bottom. It takes more than one electron at once (negative U), and there the charge −1 lies 0.65 eV higher, −2 lies 0.52 eV higher and −3 lies 0.71 eV higher.", "Counting from the valence-band top, the study from r²SCAN's energies, in HSE06's gap of 4.4 eV, has (+2/+1) at 1.83 eV; (+1/0) at 1.87 eV; (0/−4) at 2.96 eV. That puts (+2/+1) 2.57 eV, (+1/0) 2.53 eV and (0/−4) 1.44 eV below HSE06's conduction-band bottom. Not all of that study's levels are settled.", "At a charge of +2, one Te atom nearby moves 1.1 Å away from the site, and then has 3 O at 1.86 to 2.15 Å. At a charge of +1, with one unpaired electron and 67% of the atoms' spin on one Te, its 2 nearest Te (at first 1.89 to 2.13 Å away) move about 0.1 Å outwards. At a charge of 0, its 2 nearest Te (at first 1.89 to 2.13 Å away) move about 0.1 Å inwards. At a charge of −4, one O atom nearby moves 1.4 Å away from the site, and then has 2 Te at 1.87 to 2.22 Å, while one other O atom moves 0.9 Å away from the site.", "At a charge of −4, DD-RSH-CAM leaves a force of 1.7 eV/Å, net of any in the perfect cell, on an atom, so that state might gain up to some tenths of an eV by relaxing.", "At a charge of −2 and −4 at least one starting structure didn't settle, or rearranged the whole cell, and is left out. At a charge of −4 the defect has more electrons than its kind usually holds. The extra electrons may be trapped on the host's atoms beside it, and no run shows whether they would be lower if trapped far away.", "The charge +1 is stable by only 0.08 eV, which is within this method's error, so it may not be stable at all. In our tests on nine oxides of Zn, Cd or main-group metals, DD-RSH-CAM's gap was always wider than the measured one, by 0.7 eV on average. So this gap may be too wide, and levels may lie nearer one edge or both than is given.", "The remaining notes are on the crystal's structure and ground state.", "The crystal lies 15 meV per atom above another structure of this formula, a measured one (COD 1520934) in space group P2_12_12_1.", "Another structure of this formula, a measured one (COD 1530871) in space group P4_32_12, lies 14 meV per atom below the crystal."]}, "run_times": {"this_property": ["Our DFT code, r²SCAN DFPT permittivity and Born charges with their ground state (6 atoms, 5×5×5 k-mesh, further k-points of its own for the field's response): 12 s on 4 vCPUs (AMD EPYC).", "Our DFT code, RPA@r²SCAN dielectric matrix at one q-point with its ground state (6 atoms, 9 k-points, 860 empty bands, 150 eV screening cutoff): 18 s on 4 vCPUs (AMD EPYC).", "Our DFT code, DD-RSH-CAM single point (6 atoms, 75 k-points): 18 s on 16 vCPUs (AMD EPYC).", "Our DFT code, DD-RSH-CAM's screened stand-in single point with band energies (6 atoms, 75 k-points, bands at 3 k-points): 26 s on 16 vCPUs (AMD EPYC).", "Our DFT code, r²SCAN single point (6 atoms, 5×5×5 k-mesh): 5 s on 4 vCPUs (AMD EPYC).", "Our DFT code, HSE06 single point with band energies (6 atoms, 75 k-points, bands at 3 k-points): 23 s on 16 vCPUs (AMD EPYC).", "Our DFT code, r²SCAN single point with band energies (6 atoms, 7×7×7 k-mesh, bands at 4 k-points): 8 s on 4 vCPUs (AMD EPYC).", "Our DFT code, r²SCAN DFPT Γ-point phonons, permittivity and Born charges with their ground state (6 atoms, 5×5×5 k-mesh, further k-points of its own for the field's response): 11 s on 16 vCPUs (AMD EPYC).", "pydefect, finite-size charge corrections, 28 runs: 2 to 3 s each on 4 vCPUs, summing to 74 s.", "Its runs, timed or not, include those on the perfect crystal, and the semilocal search for the defect's structures."]}}